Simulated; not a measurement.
{"material": "amorphous SiO₂/largely crystalline HfO₂ with an oxide layer of 75% Ge and 25% Pa", "family": "dipole layers between amorphous silica and largely crystalline hafnia", "design": {"dopant": "Pa", "codopant": "Ge", "share": 75}, "added_cations_1e14_per_cm2": {"Ge": 5.44, "Pa": 1.81}, "method": "Learned potentials made this structure. NEP89 quenched the two films, and PET-MAD relaxed them, and then, with every mass set to 25 u, melted the middle of the stack at 5000 K, held it at 3200 K for 4.5 ps, cooled it to 1400 K in 9 ps and then to 100 K, and relaxed it. r²SCAN at 500 eV (PAW, Γ point, dipole correction) then relaxed it for up to 12 steps, towards 0.12 eV/Å. Atoms tagged 0 stayed where the potentials put them, and those tagged 2 moved as one body. The undoped stacks' and crystalline oxides' values were calculated beforehand in the DFT code, with the same PAW files. A threshold shift is the vacuum step of a blank, which is the same stack with a layer of HfO₂, less this stack's.", "check_against_measurements": "This method missed its check: for six elements, differences between mean shifts were 0.32 V off, where 0.25 was allowed and predicting no change gives 0.44. That supports a large change's direction, and not its size. The other quantities are unchecked. No measured shift was compared for Ge. No measured shift was compared for Pa.", "limits": "There is no silicon channel, gate metal or fixed charge, and the layer was put at the interface by hand. The potentials have no explicit long-range electrostatics. PET-MAD's energies favour large dipoles more than r²SCAN's do, so it probably exaggerates differences between layers. The slab's free faces can set its gap. The melt's height is fixed by an assumed volume for each oxide, which the added thickness mostly repeats.", "note": "This is one small glass. Its step scatters from glass to glass by 0.6 to 1.2 V, depending on the layer, so only the mean of many is a prediction. A state's shares are as the DFT code divides it among the atoms, and another division would give other shares.", "zero_of_the_shifts": "The blank only adds HfO₂ to HfO₂, which should shift nothing, yet its vacuum step lies 0.26 ± 0.05 V from that of the stack with no layer, for an unknown cause. So the zero of these shifts is unsure by about that much, and those from the blank were mostly more negative than the measured ones. This layer's mean shift is negative from the blank and positive from the stack with no layer, so the calculation doesn't show which way it moves a threshold.", "threshold_shift_of_all_cells_V": {"mean": -0.126, "standard_error": 0.066, "cells": 125, "mean_from_the_stack_with_no_layer": 0.135}, "r2SCAN": {"vacuum_step_hafnia_less_silica_eV": -1.927, "slab_gap_eV": 3.277, "highest_filled_state_shares": {"O": 0.95, "Si": 0.02, "Hf": 0.01, "Ge": 0.01, "Pa": 0.01}, "lowest_empty_state_shares": {"O": 0.12, "Si": 0.0, "Hf": 0.02, "Ge": 0.0, "Pa": 0.85}, "threshold_shift_V": 0.504, "largest_force_left_eV_per_angstrom": 0.105, "dopants": {"Ge": {"effective_coordination_number": 3.95, "oxygen_bond_angstrom": 1.751, "share_of_its_oxygens_on_Si": 0.33, "share_of_its_oxygens_on_Hf": 0.52}, "Pa": {"effective_coordination_number": 4.6, "oxygen_bond_angstrom": 2.125, "share_of_its_oxygens_on_Si": 0.6, "share_of_its_oxygens_on_Hf": 0.4}}, "Si_O_Si_bridges": 41, "oxygens_on_one_Si": 14, "O_O_bonds": 0}, "structure_from_the_learned_potentials": {"cell_angstrom": [10.5, 10.5, 29.0], "elements": "O O Si O O O O O O Si Si O Si Si Si O O O Si O O O Si O O O Si Si O O Si O O O Si O Si O O Si O O O O O Si O Si O Si Si O O Si Si Si O O O O O Si O O O O Si Si O O O O Hf Hf O Hf O O Hf O Hf O O Hf Hf O Hf O Hf O O O O O O Hf O O O O O Hf O Hf O O Hf Hf O O Hf O O O O O O O O O Hf O O O O Hf O O Hf Hf Hf O O Hf O Hf Hf O O O O O Hf O O Ge O Ge Pa Ge O O O O Ge O O O O O O O Ge O O O O Pa Ge", "tags": "1000010001111101010001000001111010010001110111011001110010010001001010101112121211112221212222111111221111212121222121221211221211112222222211221111111111111111111111111", "positions_angstrom": [[5.276, 4.582, 10.025], [2.27, 1.735, 8.237], [4.449, 5.534, 6.039], [8.019, 7.15, 5.047], [8.524, 3.012, 6.271], [0.683, 4.47, 10.252], [5.318, 6.712, 5.299], [0.569, 9.319, 8.487], [6.514, 10.289, 7.537], [2.814, 0.737, 9.464], [1.522, 8.386, 13.89], [5.718, 8.763, 9.47], [10.006, 1.673, 13.8], [0.704, 10.354, 11.655], [6.81, 8.898, 8.355], [7.446, 3.726, 13.298], [5.598, 1.404, 5.674], [8.343, 8.969, 8.98], [6.651, 0.181, 5.939], [6.735, 7.722, 7.245], [9.37, 0.597, 7.69], [0.482, 1.05, 12.704], [8.494, 4.187, 7.384], [1.124, 5.967, 8.162], [9.398, 8.479, 6.738], [2.342, 7.92, 7.016], [1.857, 1.486, 6.649], [9.618, 4.318, 9.895], [4.068, 1.17, 10.42], [0.704, 9.043, 15.13], [8.914, 4.043, 12.684], [7.057, 4.287, 8.084], [4.771, 7.076, 11.178], [2.818, 5.676, 5.945], [5.484, 4.293, 8.429], [4.491, 4.983, 12.594], [4.62, 2.615, 6.172], [8.17, 0.663, 5.502], [8.886, 5.684, 6.968], [5.674, 8.381, 11.04], [1.426, 9.157, 12.48], [5.336, 9.897, 15.471], [1.88, 10.378, 6.417], [0.878, 6.869, 13.808], [8.955, 3.516, 11.148], [1.441, 5.823, 9.79], [4.791, 5.529, 7.635], [4.383, 5.526, 11.044], [7.185, 7.989, 11.422], [1.972, 9.331, 7.651], [1.638, 6.504, 6.696], [8.909, 5.791, 9.898], [9.861, 9.755, 10.999], [9.746, 6.811, 13.867], [9.27, 1.555, 6.367], [6.573, 7.714, 5.625], [0.761, 7.111, 10.499], [0.367, 1.914, 6.09], [4.869, 4.063, 5.44], [5.053, 9.635, 11.821], [4.868, 2.918, 7.773], [9.285, 6.987, 6.085], [3.149, 9.836, 8.643], [9.257, 5.634, 12.794], [9.59, 3.572, 8.412], [6.321, 9.27, 5.152], [4.75, 0.734, 11.871], [9.541, 9.507, 7.994], [1.615, 0.481, 10.494], [3.066, 2.214, 5.852], [2.942, 5.56, 10.305], [0.346, 6.641, 5.694], [4.919, 5.162, 19.567], [8.312, 4.687, 19.825], [10.264, 8.28, 19.468], [3.084, 0.69, 22.416], [4.573, 2.132, 17.223], [8.334, 9.782, 21.937], [4.48, 8.993, 19.793], [6.583, 7.377, 23.95], [6.232, 3.327, 16.778], [1.233, 5.346, 18.554], [9.188, 3.089, 19.198], [9.398, 5.225, 16.71], [10.084, 5.938, 22.427], [3.08, 4.564, 23.901], [8.337, 3.273, 23.524], [8.542, 6.032, 18.341], [4.835, 8.525, 23.521], [4.757, 7.117, 18.973], [1.335, 7.054, 22.135], [4.832, 1.809, 22.13], [4.834, 7.056, 22.132], [3.082, 9.814, 23.884], [6.686, 5.839, 20.361], [8.261, 1.305, 19.37], [1.398, 2.098, 19.12], [10.003, 0.577, 20.301], [5.156, 10.205, 18.423], [7.123, 1.515, 17.653], [10.082, 7.376, 23.95], [3.084, 5.937, 22.427], [3.35, 0.547, 20.161], [1.753, 3.854, 19.792], [3.104, 8.304, 14.216], [2.931, 5.518, 14.897], [6.583, 5.94, 22.424], [4.119, 1.499, 15.164], [10.088, 2.124, 23.944], [0.51, 10.32, 17.648], [8.334, 8.528, 23.522], [6.69, 8.029, 17.312], [8.339, 4.532, 21.944], [1.338, 1.808, 22.125], [1.329, 9.78, 21.937], [3.693, 3.433, 19.574], [6.586, 9.82, 23.893], [10.025, 5.804, 20.418], [4.839, 9.781, 21.938], [10.089, 4.566, 23.901], [1.259, 0.111, 19.413], [3.084, 2.12, 23.95], [6.32, 3.553, 19.084], [8.625, 9.874, 16.0], [4.83, 4.53, 21.945], [4.833, 3.273, 23.525], [5.323, 5.211, 17.491], [6.584, 4.567, 23.895], [4.892, 1.682, 19.163], [6.867, 10.053, 16.832], [1.289, 6.968, 19.733], [2.964, 5.804, 20.375], [8.332, 7.057, 22.133], [10.086, 0.689, 22.417], [6.584, 2.126, 23.946], [1.334, 8.524, 23.522], [6.584, 0.691, 22.419], [3.086, 7.374, 23.953], [10.083, 9.818, 23.892], [8.335, 1.808, 22.131], [6.536, 1.086, 20.332], [6.449, 8.533, 20.35], [1.337, 3.273, 23.523], [1.334, 4.529, 21.942], [5.028, 3.758, 15.096], [10.331, 10.241, 16.047], [2.911, 0.098, 15.927], [1.966, 4.17, 15.252], [8.202, 8.1, 19.652], [7.003, 2.024, 13.504], [9.238, 8.127, 13.132], [8.03, 3.977, 16.325], [10.045, 3.302, 13.604], [5.512, 6.561, 15.153], [5.297, 6.96, 17.003], [9.176, 6.545, 15.336], [8.145, 9.911, 18.613], [2.424, 8.648, 19.541], [2.461, 2.618, 14.938], [0.568, 4.389, 16.12], [6.146, 1.569, 12.052], [3.784, 7.89, 16.856], [4.627, 5.287, 14.343], [6.321, 1.718, 15.106], [3.945, 1.043, 13.23], [10.457, 1.319, 15.304], [8.507, 1.152, 13.477], [9.234, 7.684, 10.996], [3.754, 9.109, 15.622]]}, "structure_after_r2SCAN": {"cell_angstrom": [10.5, 10.5, 29.0], "elements": "O O Si O O O O O O Si Si O Si Si Si O O O Si O O O Si O O O Si Si O O Si O O O Si O Si O O Si O O O O O Si O Si O Si Si O O Si Si Si O O O O O Si O O O O Si Si O O O O Hf Hf O Hf O O Hf O Hf O O Hf Hf O Hf O Hf O O O O O O Hf O O O O O Hf O Hf O O Hf Hf O O Hf O O O O O O O O O Hf O O O O Hf O O Hf Hf Hf O O Hf O Hf Hf O O O O O Hf O O Ge O Ge Pa Ge O O O O Ge O O O O O O O Ge O O O O Pa Ge", "tags": "1000010001111101010001000001111010010001110111011001110010010001001010101112121211112221212222111111221111212121222121221211221211112222222211221111111111111111111111111", "positions_angstrom": [[5.232, 4.492, 10.023], [2.27, 1.735, 8.237], [4.449, 5.534, 6.039], [8.019, 7.15, 5.047], [8.524, 3.012, 6.271], [0.704, 4.452, 10.252], [5.318, 6.712, 5.299], [0.569, 9.319, 8.487], [6.514, 10.289, 7.537], [2.833, 0.739, 9.431], [1.588, 8.098, 13.679], [5.7, 8.625, 9.432], [10.024, 1.398, 13.775], [0.803, 10.204, 11.614], [6.81, 8.898, 8.355], [7.463, 3.441, 13.233], [5.598, 1.404, 5.674], [8.343, 8.962, 8.988], [6.651, 0.181, 5.939], [6.735, 7.722, 7.245], [9.37, 0.597, 7.69], [0.591, 0.786, 12.773], [8.494, 4.187, 7.384], [1.124, 5.967, 8.162], [9.398, 8.479, 6.738], [2.342, 7.92, 7.016], [1.857, 1.486, 6.649], [9.634, 4.266, 9.909], [4.144, 1.163, 10.29], [0.736, 8.739, 14.908], [8.936, 3.797, 12.66], [7.057, 4.287, 8.084], [4.939, 6.894, 11.267], [2.818, 5.676, 5.945], [5.484, 4.293, 8.429], [4.273, 4.788, 12.54], [4.62, 2.615, 6.172], [8.17, 0.663, 5.502], [8.886, 5.684, 6.968], [5.675, 8.282, 11.014], [1.551, 8.947, 12.313], [5.373, 9.508, 15.258], [1.88, 10.378, 6.417], [0.936, 6.596, 13.546], [9.02, 3.351, 11.105], [1.422, 5.822, 9.776], [4.791, 5.529, 7.635], [4.34, 5.43, 11.031], [7.214, 8.1, 11.429], [1.972, 9.331, 7.651], [1.638, 6.504, 6.696], [8.887, 5.72, 9.966], [9.923, 9.644, 11.0], [9.828, 6.532, 13.841], [9.27, 1.555, 6.367], [6.573, 7.714, 5.625], [0.696, 7.083, 10.481], [0.367, 1.914, 6.09], [4.869, 4.063, 5.44], [4.91, 9.501, 11.7], [4.868, 2.918, 7.773], [9.285, 6.987, 6.085], [3.149, 9.836, 8.643], [9.238, 5.377, 12.822], [9.59, 3.572, 8.412], [6.321, 9.27, 5.152], [4.794, 0.618, 11.694], [9.541, 9.507, 7.994], [1.674, 0.465, 10.505], [3.066, 2.214, 5.852], [2.943, 5.646, 10.252], [0.346, 6.641, 5.694], [4.597, 4.707, 19.338], [7.949, 4.215, 19.594], [9.95, 7.897, 19.418], [2.734, 0.188, 22.187], [4.488, 1.795, 17.016], [7.984, 9.28, 21.708], [4.18, 8.575, 19.516], [6.233, 6.875, 23.721], [6.187, 2.965, 16.598], [0.714, 4.949, 18.271], [8.972, 2.654, 19.117], [9.485, 4.848, 16.754], [9.734, 5.436, 22.198], [2.73, 4.061, 23.672], [7.987, 2.771, 23.294], [8.289, 5.659, 18.222], [4.485, 8.023, 23.292], [4.425, 6.647, 18.77], [0.985, 6.552, 21.906], [4.482, 1.306, 21.901], [4.484, 6.554, 21.903], [2.732, 9.312, 23.655], [6.348, 5.413, 20.145], [7.99, 0.883, 19.234], [1.094, 1.613, 18.959], [9.704, 0.132, 20.108], [4.89, 9.84, 18.2], [7.061, 1.112, 17.429], [9.732, 6.874, 23.721], [2.734, 5.435, 22.198], [3.037, 0.058, 19.936], [1.371, 3.395, 19.523], [3.158, 7.939, 14.025], [2.786, 5.163, 14.943], [6.233, 5.438, 22.195], [4.063, 1.258, 14.96], [9.738, 1.621, 23.715], [0.416, 9.762, 17.471], [7.984, 8.025, 23.293], [6.534, 7.634, 17.275], [7.989, 4.03, 21.715], [0.988, 1.305, 21.896], [0.979, 9.277, 21.708], [3.342, 3.0, 19.277], [6.236, 9.317, 23.664], [9.704, 5.338, 20.225], [4.489, 9.278, 21.709], [9.739, 4.064, 23.672], [0.965, -0.414, 19.28], [2.734, 1.618, 23.721], [6.096, 3.119, 18.915], [8.576, 9.416, 15.828], [4.48, 4.028, 21.716], [4.483, 2.771, 23.296], [5.195, 4.819, 17.329], [6.234, 4.064, 23.666], [4.583, 1.253, 18.94], [6.825, 9.664, 16.652], [0.915, 6.541, 19.567], [2.575, 5.308, 20.113], [7.982, 6.554, 21.904], [9.736, 0.186, 22.188], [6.234, 1.624, 23.717], [0.984, 8.021, 23.292], [6.234, 0.189, 22.189], [2.736, 6.872, 23.724], [9.733, 9.315, 23.663], [7.985, 1.305, 21.901], [6.204, 0.672, 20.115], [6.092, 8.105, 20.135], [0.987, 2.77, 23.294], [0.984, 4.026, 21.713], [4.963, 3.458, 14.938], [10.272, 9.828, 15.863], [2.91, -0.212, 15.64], [1.817, 3.771, 15.083], [7.847, 7.614, 19.439], [7.041, 1.731, 13.362], [9.235, 7.849, 13.163], [8.007, 3.669, 16.374], [10.064, 3.027, 13.564], [5.358, 6.268, 15.072], [5.121, 6.591, 16.895], [9.484, 6.204, 15.376], [7.9, 9.485, 18.493], [2.123, 8.154, 19.379], [2.388, 2.29, 14.619], [0.459, 3.739, 16.038], [6.27, 1.288, 11.869], [3.693, 7.664, 16.725], [4.461, 4.999, 14.281], [6.287, 1.429, 14.922], [3.992, 0.97, 13.023], [10.354, 0.982, 15.298], [8.551, 0.873, 13.353], [9.21, 7.632, 11.018], [3.769, 8.802, 15.412]]}, "run_times": ["melt and quench of 2 cells with the learned potential PET-MAD, 64 runs (169 atoms): 3,075 to 6,263 s each on 4 vCPUs (AMD EPYC, Intel Xeon).", "r²SCAN relaxation, 128 runs (169 atoms): 196 to 2,552 s each on 16 vCPUs (AMD EPYC, Intel Xeon).", "HSE06 single point, 4 runs (169 atoms): 433 to 587 s each on 16 vCPUs (AMD EPYC)."]}